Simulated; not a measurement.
{"formula": "Y3Mg3Pd2Cu", "space_group": "P-62m", "property": "electric field gradients and quadrupole couplings", "method": {"name": "r²SCAN", "program": "our DFT code", "known_error": "In our tests on 74 crystals, 83 quadrupole couplings of various elements lay typically 10% from the measured ones, and within 25% four times in five, though small ones can be far off."}, "notes": ["The gradients are for atoms at rest. Vzz is the tensor's principal value of largest size. A coupling is the size of eQVzz/h, for the isotope's tabulated quadrupole moment Q (Stone, IAEA, INDC(NDS)-0833, 2021).", "The gradient at Pd is what is left of large parts that cancel. In our repeats of gradients over 0.3 × 10²¹ V/m² that passed our other checks, our DFT code's and VASP's sizes differed by over a quarter at 3 of 36 sites of Pd and 12 of 55 of Pt."], "caution": "Some of these results are doubtful; see the notes after them.", "values": {"sites": {"Y": {"Vzz_1e21_V_per_m2": 3.25, "asymmetry": 0.55}, "Mg": {"Vzz_1e21_V_per_m2": -0.23, "asymmetry": 0.03, "isotope": "25Mg", "quadrupole_coupling_size_MHz": 1.09, "highest_NQR_line_MHz": 0.327}, "Pd": {"Vzz_1e21_V_per_m2": 8.36, "asymmetry": 0.0, "isotope": "105Pd", "quadrupole_coupling_size_MHz": 133, "highest_NQR_line_MHz": 40.0}, "Cu": {"Vzz_1e21_V_per_m2": 0.43, "asymmetry": 0.0, "Vzz_axis": "along c", "isotope": "63Cu", "quadrupole_coupling_size_MHz": 2.28, "highest_NQR_line_MHz": 1.14}}}, "structure": {"cell": {"a": 7.507, "c": 3.959}, "sites": [["Y", "3f", 0.4144, 0, 0], ["Mg", "3g", 0.7585, 0, 0.5], ["Pd", "2d", "1/3", "2/3", 0.5], ["Cu", "1a", 0, 0, 0]], "relaxed_in": "r²SCAN", "starting_structure": "a calculated one from the Open Quantum Materials Database"}, "ground_state": {"method": "r²SCAN", "program": "our DFT code", "energy_above_hull_meV_per_atom": 0, "magnetic_order": "none"}, "notes_on_the_results": {"notes": ["At Cu, a coarser mesh of k-points changes the gradient by 7%.", "By Löwdin's projections, Cu's d orbitals hold 9.81 electrons, and dxy + dx²−y² − (dxz + dyz)/2 − dz² is −0.02, with z along the axis of Vzz. These counts move charge from anions to cations, so they compare only between sites with like neighbours, and to about 0.03 electron. A positive imbalance makes Vzz more positive, but uneven p orbitals, which aren't counted, often outweigh it.", "At Y, Mg and Pd, a coarser mesh of k-points may change the gradient by up to a quarter, or by 0.04 × 10²¹ V/m² where it is small."]}, "run_times": {"this_property": ["Our DFT code, r²SCAN single point with electric field gradients (9 atoms, 2,541 k-points): 21 s on 16 vCPUs (AMD EPYC).", "Our DFT code, r²SCAN single point with electric field gradients (9 atoms, 1,296 k-points): 47 s on 4 vCPUs (AMD EPYC).", "Our DFT code, r²SCAN single point (9 atoms, 588 k-points): 30 s on 4 vCPUs (AMD EPYC).", "Together these used 11 vCPU-minutes."]}}